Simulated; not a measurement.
{"formula": "Y12Co6In", "space_group": "Im-3", "property": "magnetocrystalline anisotropy and orbital moments", "method": {"name": "r²SCAN with spin–orbit coupling, by second variation with a local stand-in for r²SCAN's exchange–correlation kernel in the spins' response", "program": "dft", "known_error": "We haven't tested its orbital moments against measurements."}, "notes": ["Orbital moments are means over a site's atoms, within atomic spheres, in second variation, and positive where parallel to the atom's spin.", "The finest k-mesh has 125 points, with 247 empty bands and a smearing of 0.1 eV.", "The remaining notes are on the crystal's structure and ground state.", "r²SCAN puts the magnetic metals Cr, Fe and Co too low in energy beside many of their compounds, so one that has been made can seem unstable, most of all where that element is among its competing phases.", "r²SCAN can give a metal moments that are too large, or that the real one lacks, and can choose the wrong order."], "structure": {"cell": {"a": 9.744}, "sites": [["Y", "24g", 0, 0.191, 0.302], ["Co", "12e", 0.1112, 0, 0.5], ["In", "2a", 0, 0, 0]], "relaxed_in": "r²SCAN", "starting_structure": "a calculated one from the Alexandria database"}, "values": {"anisotropy_constant_MJ_per_m3": null, "orbital_moments_μB": {"spins along a": {"Y": -0.004, "Co": 0.047}}}, "ground_state": {"method": "r²SCAN", "program": "dft", "energy_above_hull_meV_per_atom": 15, "magnetic_order": "ferrimagnetic"}, "notes_on_the_results": {"notes": ["Spin–orbit coupling is added to the collinear state by second variation. In r²SCAN the spin moments within atomic spheres are Y −0.13, Co 1.04 μB.", "The crystal and its order are cubic, so to second order in the coupling no direction is favoured. The fourth-order constant that is left isn't calculated. In a metal it is usually some hundredths of a MJ/m³, but can be much more where an atom has a large orbital moment."]}, "run_times": {"this_property": ["r²SCAN single point with force-theorem magnetic anisotropy (19 atoms, 5×5×5 k-mesh, spin-polarised): 72 s on 16 vCPUs (AMD EPYC)."]}}